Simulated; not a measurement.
{"formula": "BaAg2Al2", "space_group": "P4/nmm", "property": "optical response and colour of a metal", "method": {"name": "r²SCAN", "program": "dft", "known_error": "In our tests on 21 metals, its reflectance near 633 nm missed the measured one by 4 percentage points in the median, but by 19 to 28 in copper, TiN and AuAl₂, and in an earlier test by 38 in VN."}, "notes": ["The spectrum is that of independent particles, without local fields or spin–orbit coupling. The free electrons' damping isn't calculated, but taken as 0.1 eV. The transitions between bands are smeared by 0.1 eV, and their lifetimes, which would smooth peaks and dips, are left out.", "A reflectance is a flat surface's at normal incidence, and the colour is that of its mirror reflection in daylight. They and ε are means over polarisations. The film is free-standing and has that mean ε, and the sunlight is AM1.5G. The sphere is far smaller than the wavelength, and a value for a range is a mean over photon energy.", "r²SCAN puts the filled d bands of Ag too high, so any transitions from them begin too low, in a true metal by some tenths of an eV.", "The lowest plasmon is taken as the first energy at which ε₁ rises through zero with an ε₂ under 2, or under 5 if that zero is sharp. The strongest peak of energy loss can lie far higher. Over 8 eV ε₁ often grazes zero, so the plasmon can be many eV wide, and another zero could have counted. Its energy hasn't been tested against measurement."], "structure": {"origin_choice": 2, "cell": {"a": 4.641, "c": 11.032}, "sites": [["Ba", "2c", 0.25, 0.25, 0.2503], ["Ag", "2a", 0.75, 0.25, 0], ["Ag", "2c", 0.25, 0.25, 0.6266], ["Al", "2b", 0.75, 0.25, 0.5], ["Al", "2c", 0.25, 0.25, 0.8834]], "relaxed_in": "r²SCAN", "starting_structure": "a calculated one from the Alexandria database"}, "values": {"unscreened_plasma_energy_of_free_electrons_eV": 4.4, "least_unscreened_plasma_energy_over_polarisations_eV": 3.61, "polarisation_of_plasmon_and_onset": "across c", "lowest_plasmon_eV": 9.16, "interband_onset_eV": null, "reflectance_percent": {"450 nm": 58, "550 nm": 64, "633 nm": 70, "650 nm": 71}, "permittivity_at_633_nm": {"ε1": -11, "ε2": 12}, "interband_ε2": {"0.5 eV": 69, "0.75 eV": 45, "1 eV": 32, "1.25 eV": 28, "1.5 eV": 23, "2 eV": 11, "3 eV": 4.8, "5 eV": 4.7}, "plasmonic_quality_−ε1/ε2_at_633_nm": 0.94, "colour_CIELAB": {"L*": 85, "a*": 0, "b*": 6, "C*": 6}, "sunlight_absorbed_by_an_opaque_piece_percent": 32, "daylight_through_a_10_nm_film_percent": 34, "width_of_hyperbolic_range_eV": 0.0, "absorption_of_a_small_sphere_in_water_um2_per_um3": {"400 to 700 nm": 29, "700 to 1350 nm": 4.7}, "mean_interband_ε2_from_800_to_2500_nm": 36}, "ground_state": {"method": "r²SCAN", "program": "dft", "energy_above_hull_meV_per_atom": 94, "magnetic_order": "none"}, "notes_on_the_results": {"notes": ["The free electrons' plasma energy is 4.40 eV (4.7 across c and 3.6 along c). The plasmon is given for light polarised across c, where the crystal conducts best. With the transitions between bands, the lowest plasmon lies at 9.16 eV, where that polarisation's ε₁ rises through zero and ε₂, with the free electrons' part, is 1.3.", "For light polarised across c, the ε₂ of the transitions between bands is already over 1 at 0.3 eV, the lowest energy that is looked at, so no onset is given. A clear window, in which it stays under 1 just above the plasmon, is looked for only where the plasmon lies under 5 eV.", "At 633 nm, by axis, ε is −10 + 14i across c and −14 + 8.8i along c. Depending on the polarisation, it reflects 66% across c and 77% along c, a contrast of 10 points by the unrounded values.", "The absorption of a small sphere of it in water has no strong, clear peak between 0.5 and 5 eV, but rises to 88 μm² per μm³ by 5 eV. The sphere's plasmon needs ε₁ near −3.5 and a small ε₂.", "From 2.95 eV to 3.83 eV, ε₁ is negative for one polarisation and positive for another. But to count as hyperbolic it has to be larger in size than ε₂ in both, and no such range is 0.05 eV wide. Within that stretch it comes nearest at 3.32 eV, where ε is −3.3 + 5.0i across c and 1.7 + 6.4i along c."]}, "run_times": {"this_property": ["r²SCAN single point with independent-particle optics (10 atoms, 256 k-points, 128-point k-mesh for the optics, 135 bands, k·p interpolation between the k-points): 53 s on 4 vCPUs (AMD EPYC)."]}}